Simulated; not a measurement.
{"formula": "CuZnSn2As4", "space_group": "I-4", "property": "optical response and colour of a metal", "method": {"name": "r²SCAN+rVV10", "program": "dft", "known_error": "In our tests on 21 metals, its reflectance near 633 nm missed the measured one by 4 percentage points in the median, but by 19 to 28 in copper, TiN and AuAl₂, and in an earlier test by 38 in VN."}, "notes": ["The spectrum is that of independent particles, without local fields or spin–orbit coupling. The free electrons' damping isn't calculated, but taken as 0.1 eV. The transitions between bands are smeared by 0.1 eV, and their lifetimes, which would smooth peaks and dips, are left out.", "A reflectance is a flat surface's at normal incidence, and the colour is that of its mirror reflection in daylight. They and ε are means over polarisations. The film is free-standing and has that mean ε, and the sunlight is AM1.5G. The sphere is far smaller than the wavelength, and a value for a range is a mean over photon energy.", "The lowest plasmon is taken as the first energy at which ε₁ rises through zero with an ε₂ under 2, or under 5 if that zero is sharp. The strongest peak of energy loss can lie far higher. Over 8 eV ε₁ often grazes zero, so the plasmon can be many eV wide, and another zero could have counted. Its energy hasn't been tested against measurement."], "structure": {"cell": {"a": 5.771, "c": 11.628}, "sites": [["Cu", "2a", 0, 0, 0], ["Zn", "2c", 0, 0.5, 0.25], ["Sn", "2b", 0, 0, 0.5], ["Sn", "2d", 0, 0.5, 0.75], ["As", "8g", 0.2163, 0.2427, 0.1219]], "relaxed_in": "r²SCAN+rVV10", "starting_structure": "a calculated one from the Open Quantum Materials Database"}, "values": {"unscreened_plasma_energy_of_free_electrons_eV": 3.57, "least_unscreened_plasma_energy_over_polarisations_eV": 3.49, "polarisation_of_plasmon_and_onset": "none, as they are those of the mean ε", "lowest_plasmon_eV": 15.56, "interband_onset_eV": null, "reflectance_percent": {"450 nm": 34, "550 nm": 33, "633 nm": 35, "650 nm": 35}, "permittivity_at_633_nm": {"ε1": 7.9, "ε2": 9.2}, "interband_ε2": {"0.5 eV": 1.9, "0.75 eV": 6.4, "1 eV": 11, "1.25 eV": 5.6, "1.5 eV": 3.7, "2 eV": 9.0, "3 eV": 8.9, "5 eV": 12}, "colour_CIELAB": {"L*": 65, "a*": 3, "b*": -1, "C*": 3}, "sunlight_absorbed_by_an_opaque_piece_percent": 63, "daylight_through_a_10_nm_film_percent": 44, "width_of_hyperbolic_range_eV": 0.0, "absorption_of_a_small_sphere_in_water_um2_per_um3": {"400 to 700 nm": 11, "700 to 1350 nm": 8.6}, "mean_interband_ε2_from_800_to_2500_nm": 6.2}, "ground_state": {"method": "r²SCAN+rVV10", "program": "dft", "energy_above_hull_meV_per_atom": 33, "magnetic_order": "none"}, "notes_on_the_results": {"notes": ["The free electrons' plasma energy is 3.57 eV (3.6 across c and 3.5 along c). The mean ε₁ first rises through zero at 0.90 eV, but with an ε₂ of 11 that is too damped to count as a plasmon. The lowest zero that is sharp, or has little loss, is the plasmon at 15.56 eV.", "Up to 8 eV, the mean ε₂ of the transitions between bands has local peaks of 11 at 1.0 eV and 15 at 4.4 eV. It is already over 1 at 0.3 eV, the lowest energy that is looked at, so no onset is given. A clear window, in which it stays under 1 just above the plasmon, is looked for only where the plasmon lies under 5 eV.", "Between 0.5 and 5 eV, a small sphere of it in water absorbs with its most prominent peak at 1.20 eV, where its cross-section for each volume is 14 μm² per μm³ and ε is −0.34 + 6.9i for the polarisation that absorbs most. By 5 eV that cross-section has risen further, to 43. The sphere's plasmon needs ε₁ near −3.5 and a small ε₂.", "From 4.54 eV to 4.97 eV, ε₁ is negative for one polarisation and positive for another, and that is the widest of several such stretches. But to count as hyperbolic it has to be larger in size than ε₂ in both, and no such range is 0.05 eV wide. Within that stretch it comes nearest at 4.66 eV, where ε is −1.6 + 14i across c and 1.3 + 13i along c."]}, "run_times": {"this_property": ["r²SCAN+rVV10 single point with independent-particle optics (8 atoms, 432 k-points, 115 bands, k·p interpolation between the k-points): 1.8 min on 4 vCPUs (AMD EPYC)."]}}